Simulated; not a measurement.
{"material": "amorphous Ge₄₀Sb₁₃Se₂₄S₂₃", "family": "selector and phase-change alloys", "design": {"base": "Ge", "second": "Sb", "second_percent": 13, "third": "S", "third_percent": 23, "fourth": "Se", "fourth_percent": 24}, "nominal_atomic_percent": {"Ge": 40.0, "S": 23.0, "Sb": 13.0, "Se": 24.0}, "method": "One cell of this glass, which learned potentials quenched from the melt and DFT then relaxed. One cell's values scatter about the glass's. The melts were cooled under a load, which was chosen to bring six trial glasses near their measured densities. So fast a quench leaves more disorder than a real glass has, and the composition may really crystallise or unmix. VASP then calculated the cells in r²SCAN+rVV10 at one k-point, without spin. A cell counts as relaxed if no force is over 0.15 eV/Å. A learned potential proposes how the ions follow a strain or a field, and directions in which it slides are pinned. That can leave one cell's modulus a fifth too high. The moduli are Voigt's averages, an upper bound. Neighbours are counted within 0.4 Å of the sum of their covalent radii but not across four-membered rings, and their means are over the atoms. The mean bond length averages each kind of bond's median. The formation energy is from the elements' crystals and molecules, whose runs had their own cutoff and k-meshes, with no correction. The electrons' responses are plain r²SCAN's. The spectrum is of independent electrons on a finer mesh, with the empty bands raised by HSE06's shift. Tauc's line is fitted where α is 100,000 to 400,000 per cm. The index is at 1550 nm, from that spectrum alone. The index leaves out the defects' absorption, below the Tauc gap or under 0.25 eV in r²SCAN. A nearly gapless cell's index can be a fifth from the others'.", "check_against_measurements": {"summary": "Against measurements on chalcogenide films and glasses, this method's mean error, and its root-mean-square error in a change, were: density 3% low and 4% (32 cases, and 1 with no value); Young's modulus 14% low and 20% (32 cases); index 7% high and 11% (18 cases); dielectric constant κ 4% high and 24% (8 cases, and 2 with no value); Tauc gap 22% low and 29% (27 cases). Over amorphous materials of all sorts, they were 1% high and 2% for 50 bond lengths, and 1% high and 13% for 53 coordination numbers. Between like materials the Tauc gap did no better than predicting no change. There were too few cases to judge dielectric constant κ. No formation energy or thermal conductivity was compared.", "properties": {"density": {"bar": "met", "least_change_taken_as_resolved": "10%"}, "Young's modulus": {"bar": "missed, with an error in a change of 20%, against a bar of 13% and 44% for predicting no change", "least_change_taken_as_resolved": "22%"}, "refractive index": {"bar": "missed, with an error in a change of 11%, against a bar of 3.5% and 22% for predicting no change", "least_change_taken_as_resolved": "13%"}, "mean bond length": {"bar": "missed, with an error in a change of 2.7% among films, against a bar of 2% and 22% for predicting no change", "least_change_taken_as_resolved": "4%"}, "mean coordination number": {"bar": "missed, with an error in a change of 13% (15% among films), against a bar of 10% and 69% for predicting no change", "least_change_taken_as_resolved": "17%"}}, "failed": {"Tauc gap, between like materials": "an error in a change of 29%, against a bar of 9% and 24% for predicting no change"}}, "atoms_in_the_cell": {"Ge": 40, "S": 23, "Sb": 14, "Se": 24}, "density_g_per_cm3": 4.48, "youngs_modulus_gpa": 33.87, "mean_coordination": 2.95, "mean_bond_length_angstrom": 2.465, "formation_energy_ev_per_atom": -0.122, "bulk_modulus_gpa": 23.43, "shear_modulus_gpa": 13.45, "failures": [], "structure_from_the_learned_potential": {"cubic_cell_side_angstrom": 13.927, "positions_angstrom": {"Ge": [[9.254, 12.207, 0.612], [5.773, 13.569, 10.101], [1.411, 1.163, 4.796], [10.808, 3.076, 1.174], [7.724, 3.077, 3.151], [8.839, 5.417, 5.782], [5.27, 4.636, 5.857], [3.137, 7.299, 5.031], [10.179, 7.278, 4.991], [7.734, 4.621, 9.346], [13.231, 0.641, 1.022], [2.085, 7.167, 7.345], [4.22, 2.635, 13.302], [10.115, 7.804, 8.591], [9.553, 11.995, 10.453], [8.494, 9.528, 2.726], [13.186, 3.15, 12.193], [5.308, 12.244, 12.247], [1.16, 12.945, 2.041], [10.727, 10.325, 8.979], [0.296, 3.977, 6.62], [12.122, 4.829, 3.875], [13.314, 11.933, 5.064], [10.863, 11.767, 12.639], [7.332, 8.743, 13.227], [1.438, 1.044, 11.449], [4.688, 9.066, 7.685], [6.392, 12.694, 4.083], [12.425, 0.711, 6.807], [2.769, 11.62, 9.759], [6.708, 1.966, 10.368], [4.622, 1.91, 3.386], [7.503, 5.286, 11.711], [0.857, 9.352, 7.54], [10.379, 13.538, 7.458], [0.054, 11.292, 13.618], [2.597, 11.744, 0.381], [13.274, 11.019, 8.742], [7.013, 11.147, 13.91], [8.435, 0.499, 1.816]], "S": [[3.732, 13.506, 13.283], [13.557, 11.261, 1.965], [0.287, 5.152, 4.72], [2.87, 10.659, 7.636], [13.615, 2.17, 10.283], [5.774, 3.495, 8.999], [5.0, 13.713, 2.686], [9.057, 8.687, 11.769], [3.636, 5.271, 4.304], [5.696, 3.172, 1.939], [8.666, 8.991, 4.857], [10.171, 10.796, 2.138], [5.321, 2.282, 5.424], [12.759, 3.875, 1.9], [0.674, 11.573, 10.503], [5.004, 8.514, 5.561], [11.058, 13.525, 9.609], [10.655, 1.079, 2.147], [1.706, 8.336, 13.508], [3.783, 7.387, 8.798], [13.924, 12.84, 7.312], [12.724, 13.223, 12.951], [0.705, 2.099, 13.597]], "Sb": [[10.326, 3.252, 5.296], [9.244, 2.405, 9.613], [2.304, 5.517, 11.935], [9.94, 6.432, 12.398], [3.786, 8.955, 0.821], [5.529, 7.017, 12.251], [7.18, 12.394, 8.078], [11.946, 3.214, 7.734], [8.325, 1.255, 7.125], [2.71, 4.845, 0.743], [1.996, 8.846, 3.155], [5.094, 6.322, 1.084], [7.687, 6.769, 7.785], [0.692, 6.955, 1.38]], "Se": [[13.624, 5.457, 12.22], [3.999, 10.398, 11.372], [3.063, 3.029, 11.103], [1.854, 12.708, 4.403], [8.578, 13.401, 4.113], [2.012, 2.277, 6.775], [10.916, 2.757, 12.729], [11.693, 7.401, 6.838], [8.974, 4.445, 1.499], [11.076, 6.187, 10.083], [12.264, 9.812, 12.808], [0.003, 9.554, 5.361], [6.573, 9.773, 8.808], [3.511, 13.821, 9.3], [6.725, 3.043, 12.603], [10.324, 11.253, 6.76], [2.298, 2.231, 2.888], [8.219, 7.686, 1.289], [5.323, 12.385, 6.135], [11.541, 7.053, 3.084], [1.003, 5.393, 8.411], [12.987, 1.222, 4.512], [7.069, 5.343, 4.198], [6.325, 10.659, 2.442]]}}, "structure_relaxed_by_dft": {"cubic_cell_side_angstrom": 13.898, "positions_angstrom": {"Ge": [[9.285, 12.141, 0.595], [5.871, 13.478, 10.119], [1.373, 1.185, 4.738], [10.781, 3.052, 1.185], [7.732, 3.052, 3.221], [8.787, 5.386, 5.773], [5.232, 4.582, 5.925], [3.098, 7.273, 5.078], [10.062, 7.308, 4.985], [7.842, 4.481, 9.318], [13.183, 0.632, 0.903], [1.98, 7.213, 7.375], [4.454, 3.175, 13.443], [9.965, 7.73, 8.599], [9.659, 11.996, 10.445], [8.362, 9.397, 2.614], [13.176, 3.141, 12.196], [5.329, 12.195, 12.228], [1.109, 12.922, 1.97], [10.594, 10.195, 8.945], [0.255, 4.028, 6.582], [12.04, 4.857, 3.845], [13.247, 11.927, 4.97], [10.949, 11.711, 12.635], [7.174, 8.666, 13.133], [1.715, 1.311, 11.404], [4.669, 9.024, 7.766], [6.414, 12.598, 4.122], [12.445, 0.715, 6.708], [2.818, 11.652, 9.665], [6.811, 1.873, 10.445], [4.611, 1.797, 3.49], [7.525, 5.255, 11.641], [0.77, 9.415, 7.557], [10.425, 13.444, 7.339], [0.201, 11.023, 13.546], [2.629, 11.787, 0.375], [13.134, 11.175, 8.75], [7.091, 11.086, 13.755], [8.372, 0.457, 1.784]], "S": [[3.855, 13.466, 13.368], [13.674, 11.035, 1.918], [0.245, 5.212, 4.685], [2.881, 10.624, 7.572], [13.704, 2.244, 10.261], [5.903, 3.304, 8.955], [4.894, 13.547, 2.832], [9.028, 8.67, 11.82], [3.558, 5.203, 4.42], [5.697, 3.027, 2.028], [8.449, 8.911, 4.783], [10.127, 10.584, 2.051], [5.272, 2.2, 5.531], [12.723, 3.931, 1.872], [0.719, 11.738, 10.399], [5.021, 8.396, 5.664], [11.261, 13.349, 9.48], [10.559, 1.083, 2.21], [1.569, 8.562, 13.434], [3.672, 7.378, 8.858], [0.034, 12.843, 7.181], [12.865, 13.048, 12.872], [0.775, 2.111, 13.572]], "Sb": [[10.259, 3.218, 5.257], [9.348, 2.25, 9.625], [2.102, 5.745, 12.09], [9.924, 6.427, 12.418], [3.724, 9.241, 0.653], [5.467, 6.964, 11.9], [7.329, 12.298, 8.132], [11.87, 3.218, 7.66], [8.336, 1.178, 7.148], [2.264, 5.109, 0.986], [2.19, 9.082, 3.264], [5.008, 5.764, 0.599], [7.582, 6.621, 7.789], [0.571, 7.418, 1.518]], "Se": [[13.368, 5.472, 12.308], [3.943, 10.405, 11.374], [3.156, 3.496, 11.16], [1.799, 12.705, 4.341], [8.576, 13.354, 4.081], [1.921, 2.271, 6.763], [10.902, 2.644, 12.72], [11.582, 7.486, 6.822], [8.942, 4.421, 1.531], [11.172, 6.33, 10.116], [12.28, 9.696, 12.683], [0.017, 9.545, 5.297], [6.576, 9.666, 8.916], [3.664, 13.839, 9.224], [6.923, 3.033, 12.634], [10.27, 11.127, 6.696], [2.347, 2.215, 2.867], [7.89, 7.532, 1.256], [5.451, 12.188, 6.192], [11.393, 7.086, 3.068], [0.954, 5.37, 8.425], [12.931, 1.245, 4.389], [6.992, 5.3, 4.195], [6.282, 10.653, 2.295]]}}, "run_times": ["melt and quench on a learned NEP in LAMMPS, and an anneal on PET-MAD-S 1.6, 6 runs (95 to 101 atoms): 1,020 to 1,304 s each on 4 vCPUs (AMD EPYC).", "r²SCAN+rVV10 relaxation in VASP, 6 runs (95 to 101 atoms): 513 to 1,208 s each on 16 vCPUs (AMD EPYC, Intel Xeon).", "r²SCAN response to a field in VASP, 4 runs (95 to 101 atoms): 1,615 to 3,167 s each on 16 vCPUs (AMD EPYC, Intel Xeon).", "r²SCAN+rVV10 force constants in VASP, 4 runs (95 to 101 atoms): 500 to 714 s each on 16 vCPUs (AMD EPYC, Intel Xeon).", "r²SCAN+rVV10 elastic constants in VASP, 6 runs (95 to 101 atoms): 647 to 1,657 s each on 16 vCPUs (AMD EPYC, Intel Xeon).", "HSE06 levels in VASP, 4 runs (95 to 101 atoms): 109 to 206 s each on 16 vCPUs (AMD EPYC, Intel Xeon).", "r²SCAN optical spectrum in VASP, 4 runs (95 to 101 atoms): 480 to 789 s each on 16 vCPUs (AMD EPYC)."]}